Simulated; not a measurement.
{"formula": "LaAu3In4", "space_group": "P4/mmm", "property": "electron–phonon coupling and superconductivity", "method": {"name": "Harmonic phonons and their coupling to the electrons by linear response in r²SCAN, without spin–orbit coupling, and then the isotropic Eliashberg equations, with an assumed μ* of 0.13, the conventional value (arXiv:cond-mat/9604124), which we take at the phonons' root mean square energy", "program": "dft", "known_error": "In our tests on 39 superconductors it gave 0.3 to 5.5 times the measured transition temperature, and typically 1.3 times, on 20 its λ was typically 1.5 times the value inferred from experiment, and a few metals that hardly superconduct, or don't, got transitions of up to 12 K."}, "notes": ["The mesh of phonons stands for a supercell 13 Å wide. The electrons' smearing of 0.4 eV, with which the phonons were calculated, can hide a weak charge-density wave. For the sums over the Fermi surface, the phonons and their coupling were interpolated onto a much denser mesh.", "Spin–orbit coupling is left out, which may matter with Au.", "Our own script gets the gap at 0 K, which is Δ and not 2Δ, from the isotropic transition by Mitrović's fit, the coherence length from that gap, and the penetration depth from λ and the plasma energy, as means over directions for a crystal without defects."], "caution": "Some of these results are doubtful; see the notes after them.", "values": {"electron_phonon_coupling_lambda": 0.57, "lambda_by_the_element_that_moves": {"La": 0.1, "Au": 0.26, "In": 0.2}, "three_lowest_branches_share_of_lambda_percent": 32, "most_strongly_coupled_share_of_the_zone_that_gives_half_of_lambda_percent": 42, "superconducting_temperature_K": 0.88, "superconducting_temperature_at_other_mu_star_K": {"0.10": 1.4, "0.16": 0.53}, "superconducting_temperature_anisotropic_K": 0.91, "superconducting_temperature_by_mcmillans_formula_K": 1.0, "superconducting_temperature_by_allen_and_dynes_formula_K": 1.0, "superconducting_gap_meV": 0.13, "london_penetration_depth_nm": 45, "coherence_length_nm": 790, "sommerfeld_coefficient_with_phonon_enhancement_mJ_per_K2_per_mol_of_formula_units": 13, "states_of_both_spins_at_fermi_level_per_eV_per_atom": 0.43, "plasma_energy_eV": 5.4, "root_mean_square_fermi_speed_1e6_m_per_s": 0.79, "coupling_weighted_logarithmic_mean_phonon_energy_meV": 6.8, "coupling_weighted_root_mean_square_phonon_energy_meV": 9.1, "lambda_times_mean_square_phonon_energy_meV2": 47, "phonon_energy_below_which_half_of_lambda_lies_meV": 7.0, "highest_phonon_energy_meV": 22}, "structure": {"cell": {"a": 4.527, "c": 9.305}, "sites": [["La", "1a", 0, 0, 0], ["Au", "1b", 0, 0, 0.5], ["Au", "2h", 0.5, 0.5, 0.1437], ["In", "4i", 0, 0.5, 0.3191]], "relaxed_in": "r²SCAN", "starting_structure": "a calculated one from the Alexandria database"}, "ground_state": {"method": "r²SCAN", "program": "dft", "energy_above_hull_meV_per_atom": 2, "magnetic_order": "none"}, "notes_on_the_results": {"notes": ["The anisotropic transition temperature is from equations that let the gap vary over the Fermi surface, and follow the density of states away from the Fermi level. At a quarter of that temperature, the middle 90% of the states at the Fermi level have gaps of 0.118 to 0.159 meV, a spread of 30% of their mean. With a transition under 1 K, that spread is unsure, and isn't among the values.", "With an eighth of the points on the mesh for the Fermi surface, λ comes out within 1%, and the transition within 0.1 K. The full mesh's density of states is within 3% of the converged one. The phonons' own mesh wasn't refined. At q = (0, 0, 0.5), q = (0.5, 0, 0.5) and q = (0.5, 0.5, 0.5) in the reciprocal axes of the cell that is given, where a distortion would double the primitive cell, the phonons are merely interpolated, so an instability there could be missed."]}, "run_times": {"this_property": ["r²SCAN single point, 2 runs (8 atoms): 14 s (75 k-points) and 26 s (486 k-points) on 4 vCPUs (Intel Xeon).", "r²SCAN relaxation (8 atoms, 192 k-points, 5 steps): 41 s on 4 vCPUs (Intel Xeon).", "r²SCAN relaxation (8 atoms, 486 k-points, 5 steps): 14 s on 16 vCPUs (Intel Xeon).", "r²SCAN DFPT electron–phonon coupling with its ground state, Boltzmann resistivity and Eliashberg equations (8 atoms, 216 k-points, 8-point q-mesh, 4,096-point fine k- and q-mesh): 30 min on 60 vCPUs (Intel Xeon).", "Together these used 30 vCPU-hours."]}}